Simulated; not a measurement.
{"formula": "Ca2NbN3", "space_group": "C2/c", "property": "effective masses", "method": {"name": "r²SCAN without spin–orbit coupling or phonons, as the bare bands' conductivity masses, averaged over each edge's carriers at 300 K", "program": "The DFT code and BoltzTraP2 26.3.1", "known_error": "In our tests against HSE06 with spin–orbit coupling, r²SCAN's mean masses were 8% off for the electrons of 12 semiconductors and 13% off for the holes of nine, which were mostly too light."}, "notes": ["A carrier's mass is the harmonic mean over directions.", "The distance to the next band is the least at one k-point, among the states within 0.1 eV of the edge.", "Coordinates of k are in the reciprocal axes of the conventional cell.", "The remaining notes are on the crystal's structure and ground state.", "The gap in r²SCAN is typically 20 to 30% too narrow, by our tests."], "caution": "The crystal's structure or ground state is in some doubt; see the notes after the results.", "structure": {"cell": {"a": 10.573, "b": 5.133, "c": 6.346, "beta": 107.61}, "sites": [["Ca", "8f", 0.1718, 0.0009, 0.0862], ["Nb", "4e", 0, 0.4402, 0.25], ["N", "4e", 0, 0.0802, 0.25], ["N", "8f", 0.1414, 0.4968, 0.0698]], "relaxed_in": "r²SCAN", "starting_structure": "a calculated one from the Open Quantum Materials Database"}, "values": {"electron_mass_mₑ": 0.49, "electron_masses_by_direction_mₑ": {"at 3° from c": 0.2, "at 3° from the normal to the bc plane": 1.4, "along b": 2.3}, "electron_density_of_states_mass_mₑ": 0.99, "effective_density_of_conduction_states_at_300_K_per_cm3": 2.5e+19, "conduction_bottom_at": "zone-boundary point k = (1, 0, 0)", "distance_to_the_next_conduction_band_eV": 0.56, "hole_mass_mₑ": 0.64, "hole_masses_by_direction_mₑ": {"at 20° from c": 0.3, "along b": 1.3, "at 20° from the normal to the bc plane": 1.7}, "hole_density_of_states_mass_mₑ": 0.83, "effective_density_of_valence_states_at_300_K_per_cm3": 1.9e+19, "valence_top_at": "Γ", "distance_to_the_next_valence_band_eV": 0.36}, "ground_state": {"method": "r²SCAN", "program": "dft", "energy_above_hull_meV_per_atom": 10, "magnetic_order": "none"}, "notes_on_the_results": {"notes": ["The remaining notes are on the crystal's structure and ground state.", "The crystal lies 10 meV per atom above another structure of this formula, one from our own calculations in space group Cc."]}, "run_times": {"this_property": ["r²SCAN single point with band energies (12 atoms, 60 k-points, bands at 95 k-points): 22 s on 4 vCPUs (AMD EPYC).", "r²SCAN single point with band energies, 4 runs (12 atoms, 60 k-points): from 8 s (bands at 273 k-points) to 10 s (bands at 320 k-points) on 16 vCPUs (AMD EPYC), summing to 35 s.", "BoltzTraP2, band interpolation and Boltzmann transport (12 atoms, 4 bands, 588 irreducible k-points): 7 s on 4 vCPUs (AMD EPYC).", "Together these used 11 vCPU-minutes."]}}